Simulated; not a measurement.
{"formula": "Y2Ru2Zn3", "space_group": "C2/m", "property": "relaxed structure and formation energy", "method": {"name": "r²SCAN", "program": "dft", "known_error": "On alloys and other crystals with few anions or none in our tests, it missed measured formation enthalpies by 0.05 eV per atom and volumes by 1.5% on average. Its competing phases and elements may have used any of our builds. Put on one zero, their energies agreed within 0.13 meV per atom in nine of ten, but about one magnetic run in fifty ended in another state."}, "notes": ["A learned potential took the relaxation's first steps, and DFT finished it. No distortion of lower symmetry was looked for, except any that an order of spins or orbitals brings, so the crystal may be unstable against one.", "The hull is built from a list of measured and predicted phases of these elements, in the same method. Most of those were relaxed by a learned potential and then loosely by DFT, which in a few left the potential's cell as it was.", "In our tests the cohesive energies of 22 transition metals missed by 0.4 eV per atom on average, and a compound carries its elements' errors in proportion.", "The states at the Fermi level are averaged over about 0.1 eV.", "A label such as Zn1 counts that element's sites, in the structure's order.", "The formation energy is relative to hcp Y (ferromagnetic in r²SCAN, unlike the real metal; the moments lower that metal by about 40 meV per Y atom), hcp Ru and hcp Zn.", "Our list of phases has no other structure of this formula, so none was compared."], "values": {"formation_energy_eV_per_atom": -0.31, "energy_above_hull_meV_per_atom": 78, "cohesive_energy_eV_per_atom": 3.92, "band_gap_eV": 0.0, "states_at_fermi_level_per_eV_per_atom": 0.66, "unenhanced_sommerfeld_coefficient_mJ_per_K2_per_mol_of_atoms": 1.56, "density_g_per_cm3": 7.29, "volume_Å3_per_atom": 18.76, "magnetic_order": "none", "dimensions_of_bonding": 3, "is_polar": false, "nearest_neighbours_Å": {"Ru–Ru": 2.37, "Ru–Zn": 2.45, "Y–Ru": 3.0}, "neighbours": {"Y": "5 Ru (1 at 3.00, 2 at 3.01 and 2 at 3.09 Å), 7 Zn at 3.03 to 3.33 Å and 3 Y (2 at 3.53 and 1 at 3.56 Å)", "Ru": "1 Ru at 2.37 Å, 4 Zn (1 at 2.45, 2 at 2.63 and 1 at 2.92 Å) and 5 Y (1 at 3.00, 2 at 3.01 and 2 at 3.09 Å)", "Zn1": "2 Ru at 2.45 Å (180° apart), 6 Zn (2 at 2.82 and 4 at 3.28 Å) and 4 Y at 3.03 Å", "Zn2": "3 Ru (2 at 2.63 and 1 at 2.92 Å), 5 Zn (2 at 2.64, 1 at 2.82 and 2 at 3.28 Å) and 5 Y at 3.19 to 3.33 Å"}, "lowest_mixture_of_other_formulas": [{"formula": "Y2RuZn4", "space_group": "P4/nmm", "share_of_atoms": 0.75, "formation_energy_eV_per_atom": -0.427, "structure_is_by_analogy": true}, {"formula": "YRu2", "space_group": "P6_3/mmc", "share_of_atoms": 0.214, "formation_energy_eV_per_atom": -0.314, "structure_is_from": "the Materials Project"}, {"formula": "Ru", "share_of_atoms": 0.036}], "energy_above_that_mixture_meV_per_atom": 78}, "structure": {"cell": {"a": 10.142, "b": 4.357, "c": 6.235, "beta": 107.6}, "sites": [["Y", "4i", 0.3804, 0, 0.6581], ["Ru", "4i", 0.0884, 0, 0.6756], ["Zn", "2a", 0, 0, 0], ["Zn", "4i", 0.2911, 0, 0.122]], "relaxed_in": "r²SCAN", "before_relaxation": {"source": "a calculated one from the Alexandria database", "space_group": "C2/m", "cell": {"a": 10.183, "b": 4.369, "c": 6.309, "beta": 106.65}, "sites": [["Y", "4i", 0.3799, 0, 0.6546], ["Ru", "4i", 0.0902, 0, 0.6731], ["Zn", "2a", 0, 0, 0], ["Zn", "4i", 0.2923, 0, 0.123]]}}, "notes_on_the_results": {"notes": ["No lower state came from starting with parallel or opposed spins."]}, "run_times": {"relaxation_and_ground_state": ["The learned potential PET-MAD, first guess at the structure, which DFT may not use (7 atoms): 10 s on 4 vCPUs (AMD EPYC).", "r²SCAN single point, 8 runs (7 atoms): from 10 s (72 k-points, spin-polarised) to 23 s (240 k-points, spin-polarised, light settings) on 4 vCPUs (AMD EPYC), summing to 2.0 min.", "r²SCAN single point, 4 runs (14 atoms, spin-polarised, light settings): from 14 s (120 k-points) to 20 s (144 k-points) on 16 vCPUs (AMD EPYC), summing to 66 s.", "r²SCAN relaxation (7 atoms, 288 k-points, 7 steps): 12 s on 16 vCPUs (AMD EPYC).", "r²SCAN single point with band energies (7 atoms, 405 k-points, bands at 530 k-points): 10 s on 16 vCPUs (AMD EPYC).", "Together these used 32 vCPU-minutes."]}}